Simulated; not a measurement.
{"formula": "La2OBr3", "space_group": "C2/m", "property": "spin–orbit splittings at the band edges", "method": {"name": "r²SCAN with spin–orbit coupling", "program": "dft", "known_error": "In our tests on 11 semiconductors with no atom heavier than tellurium, r²SCAN's split-off energies were typically 5% under the measured ones (in Carrier and Wei, arXiv:cond-mat/0403409), while its gaps are usually too narrow, and its spin splittings have had only one test against measurement (Sakano et al., arXiv:1205.3005)."}, "notes": ["The bands, and so the gap, were made self-consistent with spin–orbit coupling, with no atom moved.", "The crystal has an inversion, which with time reversal keeps every level twofold, so no band's spins are split.", "Coordinates of k are in the reciprocal axes of the conventional cell.", "The remaining notes are on the crystal's structure and ground state.", "The gap of a halide in r²SCAN+rVV10 is typically 25 to 35% too narrow, by our tests."], "caution": "The crystal's structure or ground state is in some doubt; see the notes after the results.", "values": {"r²SCAN_gap_without_the_coupling_eV": 1.14, "r²SCAN_gap_with_the_coupling_eV": 1.14, "valence_top_at": "zone-boundary point k = (0.5, 0.5, 0)", "conduction_bottom_at": "zone-boundary point k = (0, 0, 0.5)", "valence_spin_splitting_meV": 0, "valence_spin_splitting_coefficient_α_eV_Å": 0, "conduction_spin_splitting_meV": 0, "conduction_spin_splitting_coefficient_α_eV_Å": 0}, "structure": {"cell": {"a": 16.632, "b": 4.18, "c": 10.998, "beta": 118.24}, "sites": [["La", "4i", 0.0849, 0, 0.4506], ["La", "4i", 0.3684, 0, 0.2148], ["O", "4i", 0.0799, 0, 0.6675], ["Br", "4i", 0.1591, 0, 0.0139], ["Br", "4i", 0.2659, 0, 0.3811], ["Br", "4i", 0.4477, 0, 0.7742]], "relaxed_in": "r²SCAN+rVV10", "starting_structure": "a calculated one from the Open Quantum Materials Database"}, "ground_state": {"method": "r²SCAN+rVV10", "program": "dft", "energy_above_hull_meV_per_atom": 25, "magnetic_order": "none"}, "notes_on_the_results": {"notes": ["Without the coupling, neither edge is a threefold level that lies clear of the other bands, so no split-off energy is given.", "The remaining notes are on the crystal's structure and ground state.", "The crystal's strongest bonds, judged by their lengths, formed layers before its relaxation, and now form a three-dimensional network."]}, "run_times": {"this_property": ["r²SCAN single point, 2 runs (12 atoms): 11 s (36 k-points) and 24 s (120 k-points) on 4 vCPUs (Intel Xeon).", "r²SCAN single point with band energies (12 atoms, 36 k-points, bands at 87 k-points): 12 s on 16 vCPUs (Intel Xeon).", "r²SCAN single point with band energies (12 atoms, 36 k-points, bands at 32 k-points): 21 s on 4 vCPUs (Intel Xeon).", "r²SCAN+SOC single point with band energies (12 atoms, 36 k-points, with a search for the band edges over many further k-points): 23 s on 16 vCPUs (Intel Xeon).", "Together these used 13 vCPU-minutes."]}}